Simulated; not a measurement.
{"property": "migration barrier, by several methods", "host": "CaF2", "host_structure": "fluorite-type", "defect": "interstitial Al", "charge": 3, "unpaired_electrons": 0, "definition": "The highest point of the lowest path that was found on which the guest can travel without end in at least one direction, counted from the defect's lowest form (a form is a relaxed local minimum), at a fixed charge and spin. As for diffusion in equilibrium, the path needn't pass through that form, though a guest that starts there has to get out of it first. The guest may take a host atom's site while that atom stays beside it (within 3.3 Å for the lowest form, unless the path has a lower one, and about 4.7 Å on the way, or 0.3 Å more in the larger cell). It leaves out the energy to form the defect, and any trapping at others. That path is r²SCAN's, for travel in all three dimensions. A rough first look in r²SCAN tried the charges +3 and +1. This one was taken as the lowest of those over part of the gap. It needn't be the stable one at a given Fermi level.", "in_every_method": "The structures are r²SCAN's, in fixed supercells on the host's r²SCAN lattice, and the other methods' values are at those. A method shares the doubts of those that it builds on. There is no zero-point, thermal or spin–orbit term, and the two functionals have no added dispersion term. The values are for supercells with no spin polarisation, and a state with opposite moments on two parts of the defect can be lower. A charged cell has a uniform background, and no correction, which would nearly cancel in a barrier.", "check_against_measurements": "Only the two functionals were set against measurements of anything like this defect. The search can miss a lower form or path, which no later method would mend, and a measured barrier can include trapping or be along a harder direction.", "methods": [{"method": "r²SCAN", "program": "dft", "how": "Plane-wave PAW DFT, on the host's r²SCAN lattice, with the supercell fixed and all atoms free. Forms were relaxed from many starts and joined by climbing-image elastic bands, in r²SCAN at 420 eV, in 81 sites with one mean-value k-point. The search then went on from its low forms and hops in 324 sites with the Γ point. In all it took 277 relaxations and 198 bands in r²SCAN. r²SCAN's barrier is from single points on the deciding structures, at 520 eV with one mean-value k-point. Those runs were made earlier, and aren't among the times below.", "known_error": "It missed 10 loosely measured barriers of interstitials, most in nitrides, by 0.43 eV on average (at worst 1.15 too low).", "doubts": ["Some of these results are doubtful; see the notes after them."], "barrier_eV": 1.9, "notes_on_the_results": {"doubts": ["2 of the search's elastic bands or relaxations gave no result, which could hide a lower path."]}}, {"method": "HSE06", "program": "dft", "how": "r²SCAN's value, plus the change from r²SCAN to HSE06 in self-consistent single points, in 81 sites at 520 eV with one mean-value k-point.", "known_error": "With its own structures it did about as well as r²SCAN on those.", "doubts": ["Some of these results are doubtful; see the notes after them."], "barrier_eV": 1.88, "notes_on_the_results": {"doubts": ["r²SCAN's value in the smaller cell, where this and the later corrections are taken, differs from the larger cell's by 0.24 eV."]}}, {"method": "RPA+ on r²SCAN's orbitals", "program": "dft", "how": "r²SCAN's value, plus the change from r²SCAN to exact exchange with random-phase correlation and a local short-range correction, evaluated once on r²SCAN's orbitals. That is for the whole cell of 81 sites at 500 eV, without the cores' correlation, at the one k-point (½, ½, 0).", "known_error": "It wasn't checked on this sort of defect, and was no nearer than r²SCAN to other guests' measured barriers. Another k-point moved its change by up to 0.24 eV in a test with a small gap, and by 0.03 or less in four others.", "barrier_eV": 2.02, "each_run_with_its_scf": ["16.2 minutes on 32 vCPUs, with 19 GiB", "16.1 minutes on 32 vCPUs, with 19 GiB"]}, {"method": "RPA+ on HSE06's orbitals", "program": "dft", "how": "HSE06's value, plus the change from HSE06 to exact exchange with random-phase correlation and a local short-range correction, evaluated once on HSE06's orbitals. That is for the whole cell of 81 sites at 500 eV, without the cores' correlation, at the one k-point (½, ½, 0).", "known_error": "It wasn't checked on this sort of defect, and was no nearer than r²SCAN to other guests' measured barriers. Other k-points moved its change by up to 0.05 eV in five hops in Si and Ge.", "barrier_eV": 2.02, "each_run_with_its_scf": ["18.9 minutes on 32 vCPUs, with 27 GiB", "19.6 minutes on 32 vCPUs, with 27 GiB"]}, {"method": "CCSD(T) embedded in RPA+", "program": "dft", "how": "The value in RPA+ on HSE06's orbitals, plus the change when coupled cluster with singles, doubles and perturbative triples replaces it for a region around the defect, in the same cell and at the same k-point. It keeps about 8 to 11 virtual natural orbitals for each occupied one, with an MP2 correction for more. The rest of the crystal stays in RPA+.", "known_error": "It wasn't checked on this sort of defect, and was no nearer than r²SCAN to other guests' measured barriers. A larger region or more virtual orbitals moved it by up to 0.03 eV in five simple closed-shell hops.", "why_null": "It wasn't run, since a region of whole shells, with all the nearest neighbours of the atoms that change, would have over about 48 occupied orbitals, the limit that was set for these machines' memory.", "barrier_eV": null}], "structures": {"about": "r²SCAN's places in the smaller cell, in Å, of the atoms near the change, at the minimum and then at the saddle, where like atoms are paired by nearness. The saddle needn't lie beside the minimum, so the arrows needn't show a single hop, and an atom's periodic image may be nearer to the guest than the place that is shown.", "unit_cell_ang": [[5.439, 0.0, 0.0], [0.0, 5.439, 0.0], [0.0, 0.0, 5.439]], "supercell_ang": [[0.0, 8.158, 8.158], [8.158, 0.0, 8.158], [8.158, 8.158, 0.0]], "atoms": ["Al 0.00 0.00 0.00 → 0.05 -0.17 -0.34", "F 0.87 0.87 -1.31 → 0.33 0.26 -1.99", "F 1.00 1.00 1.13 → 1.58 0.91 0.02", "Ca 0.21 0.21 3.11 → 0.36 1.76 1.56", "F 1.23 -1.29 -0.31 → 1.22 -1.48 -0.51", "F -0.84 -0.84 1.43 → -0.42 -0.38 1.35", "F -1.13 -1.13 -0.93 → -1.31 -1.22 -0.81", "F -1.29 1.23 -0.31 → -0.94 1.40 -0.30", "F -1.38 1.65 2.36 → -1.57 1.86 2.42", "F 1.69 1.69 3.78 → 1.21 1.36 3.54", "F 1.47 4.14 1.98 → 1.44 3.67 2.00", "F 1.65 -1.37 2.36 → 1.72 -1.41 2.16", "F -1.17 -1.17 4.26 → -1.24 -1.21 4.50", "Ca 0.12 2.86 -2.18 → 0.07 2.84 -2.25", "Ca 2.86 0.12 -2.18 → 2.82 0.09 -2.19", "F 1.45 -0.88 4.82 → 1.51 -1.16 4.80", "F -0.88 1.46 4.82 → -1.20 1.53 4.93", "F 1.54 1.54 -3.60 → 1.54 1.57 -3.57", "F 1.50 -1.25 -3.37 → 1.55 -1.37 -3.49", "Ca 2.86 2.86 0.69 → 3.10 2.91 0.55", "F -1.25 1.50 -3.37 → -1.40 1.55 -3.42", "F -1.23 -1.23 -3.52 → -1.26 -1.24 -3.52", "Ca 0.02 3.19 3.40 → -0.14 3.13 3.80", "F 4.00 1.49 -0.73 → 4.14 1.47 -0.79", "Ca 0.13 0.13 -4.84 → 0.12 0.11 -4.80", "Ca 0.14 -2.63 -2.11 → 0.14 -2.64 -2.13", "F -1.28 4.29 1.97 → -1.13 4.26 2.06", "Ca 3.19 0.02 3.40 → 2.96 -0.05 3.35", "F 1.49 4.00 -0.73 → 1.47 3.86 -0.70", "Ca -2.63 0.14 -2.11 → -2.70 0.10 -2.23", "Ca 0.17 -2.85 3.34 → 0.24 -2.59 3.35", "Ca -2.85 0.17 3.33 → -2.69 0.19 3.42", "F 4.14 1.47 1.98 → 4.05 1.47 1.97", "Ca 0.04 0.04 6.33 → 0.05 0.01 6.11"]}, "run_times": ["r²SCAN single point, in the DFT code, 2 runs (82 atoms): 9 to 10 s each on 16 vCPUs (AMD EPYC).", "HSE06 single point, in the DFT code, 2 runs (82 atoms): 41 to 42 s each on 16 vCPUs (AMD EPYC).", "RPA+ single point on r²SCAN's orbitals, in the DFT code, 2 runs (82 atoms): 967 to 975 s each on 32 vCPUs (AMD EPYC).", "RPA+ single point on HSE06's orbitals, in the DFT code, 2 runs (82 atoms): 1,139 to 1,179 s each on 32 vCPUs (AMD EPYC)."]}